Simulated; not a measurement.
{"formula": "SrPdP2O7", "space_group": "Imma", "property": "Seebeck coefficient against doping and temperature", "of": {"carriers": "holes"}, "method": {"name": "Boltzmann equation at a constant relaxation time, on HSE06's bands with spin–orbit coupling, as our own script fitted them to its levels and r²SCAN's", "program": "The DFT code and BoltzTraP2 26.3.1", "known_error": "In our tests on 16 doped crystals with gaps under 1 eV in r²SCAN, it missed 66 measured coefficients by 20 μV/K in the median, and nine in ten by under 70."}, "notes": ["BoltzTraP2 interpolated the bands from 351 k-points that symmetry leaves distinct, and misses further points near the edges by about 1 meV.", "Each mass is that of one parabolic band with as many holes and the same conductivity or Seebeck coefficient.", "While one sign of carrier conducts, the coefficient depends on how the relaxation time changes with energy, and not on its length. The second set of values has scattering in proportion to the density of states, which in doped crystals missed measurements by more, nearly always falling short, and sometimes had the wrong sign.", "The highest power factor is sought among the dopings of 10¹⁷ to 10²¹ per cm³ that give the coefficient the carriers' own sign, and leave the Fermi level within 0.5 eV of the gap.", "Doping only moves the Fermi level in the static crystal's bands, which is crude at 10²¹ per cm³. Phonon drag and polarons are left out, and whether the crystal can be so doped or so heated isn't calculated."], "caution": "Some of these results are doubtful; see the notes after them.", "values": {"net_doping_per_cm3": [1e+18, 1e+19, 1e+20, 1e+21], "seebeck_coefficient_microvolt_per_K": {"300 K": [664, 466, 265, 51], "600 K": [696, 497, 297, 83], "900 K": [713, 514, 315, 102]}, "seebeck_coefficient_with_scattering_by_density_of_states_microvolt_per_K": {"300 K": [703, 505, 305, 80], "600 K": [735, 537, 336, 115], "900 K": [750, 552, 352, 134]}, "seebeck_coefficient_by_axis_microvolt_per_K": {"a": {"300 K": [665, 466, 266, 51], "600 K": [696, 498, 297, 83], "900 K": [713, 515, 315, 102]}, "b": {"300 K": [589, 390, 186, -55], "600 K": [612, 414, 211, -33], "900 K": [626, 427, 225, -16]}, "c": {"300 K": [598, 399, 195, -40], "600 K": [620, 421, 219, -14], "900 K": [635, 436, 234, 5]}}, "conductivity_over_relaxation_time_1e18_per_ohm_m_s": {"300 K": [0.029, 0.29, 2.9, 28], "600 K": [0.028, 0.28, 2.8, 27], "900 K": [0.028, 0.28, 2.8, 27]}, "conductivity_over_relaxation_time_by_axis_1e18_per_ohm_m_s": {"a": {"300 K": [0.086, 0.86, 8.6, 84], "600 K": [0.084, 0.84, 8.4, 82], "900 K": [0.083, 0.83, 8.2, 80]}, "b": {"300 K": [0.00025, 0.0025, 0.023, 0.048], "600 K": [0.00013, 0.0013, 0.012, 0.039], "900 K": [8.6e-05, 0.00085, 0.0079, 0.031]}, "c": {"300 K": [0.00019, 0.0019, 0.018, 0.044], "600 K": [0.00011, 0.0011, 0.0098, 0.037], "900 K": [7.2e-05, 0.00072, 0.0067, 0.031]}}, "fermi_level_below_the_valence_band_top_eV": {"300 K": [-0.15, -0.09, -0.03, 0.09], "600 K": [-0.33, -0.21, -0.09, 0.1], "900 K": [-0.52, -0.34, -0.16, 0.09]}, "conductivity_mass_in_electron_masses": {"300 K": [0.97, 0.97, 0.98, 1.0], "600 K": [1.0, 1.0, 1.0, 1.0], "900 K": [1.0, 1.0, 1.0, 1.1]}, "seebeck_mass_in_electron_masses": {"300 K": [3.8, 3.7, 3.6, 1.7], "600 K": [2.4, 2.4, 2.3, 1.4], "900 K": [1.8, 1.8, 1.8, 1.2]}, "highest_power_factor_over_relaxation_time_1e10_W_per_m_K2_s": {"300 K": 24, "600 K": 33, "900 K": 39}, "doping_at_that_power_factor_per_cm3": {"300 K": 3e+20, "600 K": 3e+20, "900 K": 4e+20}, "seebeck_coefficient_at_that_power_factor_microvolt_per_K": {"300 K": 182, "600 K": 187, "900 K": 187}, "gap_of_these_bands_eV": 2.55}, "structure": {"cell": {"a": 5.973, "b": 13.434, "c": 7.449}, "sites": [["Sr", "4a", 0, 0, 0], ["Pd", "4c", 0.25, 0.25, 0.25], ["P", "8h", 0, 0.1437, 0.553], ["O", "4e", 0, 0.25, 0.6533], ["O", "8h", 0, 0.0629, 0.6891], ["O", "16j", 0.2147, 0.1416, 0.4372]], "relaxed_in": "r²SCAN", "starting_structure": "a calculated one from the Alexandria database"}, "ground_state": {"method": "r²SCAN", "program": "dft", "energy_above_hull_meV_per_atom": 0, "magnetic_order": "none"}, "notes_on_the_results": {"notes": ["The bands are r²SCAN's, corrected by a fit to HSE06's own levels at 36 k-points. Near the edges the fit misses a point that is left out of it by about 1 meV, on average.", "The bands have a gap of 2.55 eV, against a gap of 0.93 eV in r²SCAN with spin–orbit coupling.", "Within 0.3 eV of their top, the valence bands have maxima at the zone-boundary point k = (0, 1, 0) (one valley). Here k is in the reciprocal axes of the conventional cell. Valleys with a barrier of under 15 meV between them count as one.", "The values without an axis are for grains of all orientations side by side. It can conduct under 5% as well along b and along c as it does at best, so the coefficient there is of little use.", "The remaining notes are on the crystal's structure and ground state.", "In our tests on compounds of Rh, Ir, Pd, Pt or Au with oxygen or a halogen, so narrow a gap in r²SCAN was typically 45 to 65% narrower than HSE06's, which may itself be too wide."]}, "run_times": {"this_property": ["r²SCAN+SOC single point with band energies, 6 runs (22 atoms, 72 k-points): from 24 s (bands at 6 k-points) to 5.4 min (bands at 100 k-points) on 16 vCPUs, summing to 10 min.", "Gaussian-process model of a hybrid's correction to the bands, 3 runs: 1 to 2 s each on 4 vCPUs (Intel Xeon), summing to 4 s.", "HSE06+SOC single point with band energies, 3 runs (22 atoms, 16 k-points, light settings): from 2.0 min (bands at 12 k-points) to 3.6 min (bands at 9 k-points) on 32 vCPUs (Intel Xeon), summing to 8.0 min.", "BoltzTraP2, band interpolation and Boltzmann transport (22 atoms, 3 bands, 351 irreducible k-points): 4 s on 4 vCPUs (Intel Xeon).", "BoltzTraP2, band interpolation and search for valleys (22 atoms, 3 bands, 351 irreducible k-points): 3 s on 4 vCPUs (Intel Xeon).", "Together these used 6.9 vCPU-hours."]}}